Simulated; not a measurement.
{"formula": "Na2SeO4", "space_group": "Cmcm", "property": "refractive index and optical absorption", "method": {"name": "r²SCAN by independent particles, moved to HSE06's gap, without excitons, local fields, phonons or spin–orbit coupling", "program": "dft", "known_error": "In our tests on 54 crystals with direct gaps over 1.2 eV, it missed the refractive index measured below the gap by 3% on average, while Abbe numbers were about a quarter too high, and absorption near the edge was often only half the measured."}, "notes": ["The remaining notes are on the crystal's structure and ground state.", "The gap in r²SCAN is typically 20 to 30% too narrow, by our tests."], "structure": {"cell": {"a": 5.896, "b": 9.203, "c": 7.067}, "sites": [["Na", "4a", 0, 0, 0], ["Na", "4c", 0, 0.3151, 0.25], ["Se", "4c", 0, 0.6485, 0.25], ["O", "8f", 0, 0.2482, 0.5617], ["O", "8g", 0.2261, 0.5417, 0.25]], "relaxed_in": "r²SCAN", "starting_structure": "a guess, made by putting other elements into another crystal's structure, and relaxing or resizing it with learned potentials"}, "values": {"refractive_index_at_long_wavelengths": 1.6, "electronic_permittivity": 2.56, "refractive_index_at_589_nm": 1.61, "refractive_index_at_589_nm_by_polarisation": {"along a": 1.61, "along b": 1.62, "along c": 1.61}, "birefringence_at_long_wavelengths": 0.013, "birefringence_at_589_nm": 0.013, "abbe_number": 55, "onset_of_direct_absorption_at_1_per_μm_eV": 6.43, "onset_above_band_gap_eV": 0.86, "onset_of_direct_absorption_at_10_per_μm_eV": 6.86, "direct_absorption_at_589_nm_per_μm": 0, "efficiency_of_an_ideal_solar_cell_0.5_μm_thick_by_direct_absorption_percent": 0.0}, "measured": ["Measured on Na2SeO4 (Fddd): refractive index 1.534 (powder, at 589 nm, greatest principal value, grain immersion).", "Measured on Na2SeO4 (Fddd): refractive index 1.52 (powder, at 589 nm, middle principal value, grain immersion).", "Measured on Na2SeO4 (Fddd): refractive index 1.506 (powder, at 589 nm, least principal value, grain immersion)."], "ground_state": {"method": "r²SCAN", "program": "dft", "energy_above_hull_meV_per_atom": 16, "magnetic_order": "none"}, "notes_on_the_results": {"notes": ["Every transition is moved up by 1.26 eV, which makes the least direct gap 5.72 eV, as in HSE06. The band gap in HSE06 is 5.57 eV, and without phonons nothing is absorbed between the two.", "The transition across r²SCAN's least direct gap, at Γ, is forbidden or nearly so: its Kane energy 2|p|²/m is under 0.01 eV. The first transition at that point whose mean Kane energy is 1 eV or more lies 0.82 eV higher.", "Direct absorption that is under 1 per μm, but can still matter in a thick piece, begins at the least direct gap of 5.72 eV.", "Some polarisation reaches 1 per μm at 6.01 eV, and at 6.71 eV all of them do, a spread of 0.70 eV. By axis, it is first reached at 6.01 eV along a, 6.71 eV along b and 6.70 eV along c.", "Up to 13 eV, the mean ε₂, smoothed by 0.1 eV, has peaks of 2.4 at 8.5 eV, 3.7 at 9.9 eV and 4.0 at 12.3 eV.", "The onsets share the error of HSE06's gap. In our tests on crystals other than halides to which it gave 4 to 6 eV, HSE06 missed 14 measured band gaps by 0.4 eV on average, nearly always too narrow, and 28 edges of absorption by as much, either way.", "The remaining notes are on the crystal's structure and ground state.", "The crystal lies 16 meV per atom above another structure of this formula, a measured one (COD 2106359) in space group Fddd."]}, "run_times": {"this_property": ["HSE06 single point with band energies (14 atoms, 36 k-points, bands at 4 k-points): 8 s on 16 vCPUs (AMD EPYC).", "r²SCAN single point with independent-particle optics (14 atoms, 96 k-points, 48-point k-mesh for the optics, 100 bands, k·p interpolation between the k-points): 29 s on 4 vCPUs (AMD EPYC).", "r²SCAN single point with independent-particle optics (14 atoms, 96 k-points, 1 k-point for the optics, 25 empty bands): 10 s on 4 vCPUs (AMD EPYC).", "Together these used 4.7 vCPU-minutes."]}}